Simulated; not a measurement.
{"formula": "Ti2AlN", "space_group": "P6_3/mmc", "property": "relaxed structure and ground state", "method": {"name": "LDA", "program": "dft", "in_general": "The crystal is relaxed with density functional theory in a plane-wave PAW code, using LDA, the local density approximation, with spin. DFT starts from a learned potential's guess (PET-MAD or PET-OMat) where that lies near the starting structure, and from the starting structure too where the guess goes far. A few collinear magnetic orders are tried wherever a moment survives, and the relaxation keeps the starting symmetry unless such an order lowers it. All this is at 0 K, for perfectly ordered crystals, without zero-point energy, spin–orbit coupling, a Hubbard U or long-range dispersion forces.", "caveats": ["Its PAW files were made for PBE, and in tests two programs' LDA formation energies typically differed by 0.01 eV per atom, and by 0.02 in oxides."]}, "values": {"volume_Å3_per_atom": 12.56, "density_g_per_cm3": 4.52, "formation_energy_eV_per_atom": -1.399, "band_gap_eV": 0.0, "magnetic_order": "none"}, "structure": {"cell": {"a": 2.941, "c": 13.411}, "sites": [["Ti", "4f", "1/3", "2/3", 0.5851], ["Al", "2c", "1/3", "2/3", 0.25], ["N", "2a", 0, 0, 0]], "relaxed_in": "LDA", "starting_structure": "a calculated one from the Materials Project", "before_relaxation": {"space_group": "P6_3/mmc", "cell": {"a": 2.98, "c": 13.624}, "sites": [["Ti", "4f", "1/3", "2/3", 0.5858], ["Al", "2c", "1/3", "2/3", 0.25], ["N", "2a", 0, 0, 0]]}}, "notes_on_the_results": {"notes": ["Relaxed Ti₂AlN: space group P6_3/mmc, 8 atoms in the primitive cell, 12.56 Å³ per atom, 4.52 g/cm³", "Neighbours: Ti has 3 N at 2.05 Å, 3 Al at 2.79 Å and 9 Ti (3 at 2.84 and 6 at 2.94 Å). Al has 6 Ti at 2.79 Å and 6 Al at 2.94 Å [anticuboctahedron]. N has 6 Ti at 2.05 Å [NTi₆ octahedron].", "Formation energy: −1.399 eV per atom, from ω-Ti (space group P6/mmm; LDA puts this form 24 meV per atom lower than hcp Ti), fcc Al (space group Fm-3m) and N₂ molecules.", "Magnetism: no moments. No lower state came from starting with parallel spins.", "Band gap (LDA): none, so it is a metal. The density of states at the Fermi level, averaged over about 0.1 eV, is 0.46 per eV per atom."]}, "run_times": {"this_calculation": ["LDA single point, 5 runs (8 atoms): from 8 s (432 k-points, light settings) to 15 s (1,156 k-points) on 4 vCPUs (Intel Xeon), summing to 52 s.", "LDA relaxation (8 atoms, 507 k-points, 5 steps): 17 s on 4 vCPUs (Intel Xeon).", "LDA single point with band energies (8 atoms, 507 k-points, bands at 174 k-points): 20 s on 4 vCPUs (Intel Xeon).", "Together these used 5.9 vCPU-minutes."]}}